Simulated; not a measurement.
{"formula": "LaScPt2Ga", "space_group": "I-4m2", "property": "orbital make-up of the electronic states", "method": {"name": "r²SCAN, with Löwdin's projections of the states", "program": "our DFT code", "known_error": "In our tests on 61 crystals, our DFT code and VASP agreed within 0.05 eV on a centre and 1 point on a share nine times in ten, but another choice of orbitals often changes a share by 10 to 60% of itself, and typically moves a centre by 0.1 eV, or by 0.3 for an early metal's d and 0.7 for a metal's p."}, "notes": ["Our DFT code projects the states on free atoms' orbitals, made orthogonal by Löwdin's method, and our own script averages over energy, so counts and shares are approximate.", "A shell's centre is the mean energy of the middle 80% of its filled states, over all its element's atoms, and its marks are the means around their 10% and 90% points. Its count includes its share of the bonds, so a formally empty shell has one too.", "Energies are from the Fermi level, and states are counted down to −12 eV, or −17 for La 5d, Sc 3d, Ga 4s and Ga 4p. A shell may have gaps between its marks, so its centre is a mean and needn't be a level. Weight in a distant band can pull a mark far out, and the centre too.", "Densities of states are of both spins, and are converged to about 5%, except beside narrow peaks and in dips. Those at the Fermi level are averaged over about 0.1 eV, so beside a steep edge they take in its tail.", "The rest of the states lies in shells that aren't named, such as most elements' outer s, or in no orbital, as between the atoms. Most metals' empty p shells aren't projected on, so their neighbours' counts and shares take in part of that weight.", "The d shells of La and Sc are wide enough to take in part of the neighbours' states, so their weight in the filled states and at the Fermi level can be too high.", "The f shell of La is empty in the free atom, so its count is mixed in from other states, and its weight in the filled states and at the Fermi level depends much on the projection.", "These states are calculated without spin–orbit coupling, which would split Pt 5d."], "structure": {"cell": {"a": 4.156, "c": 12.167}, "sites": [["La", "2a", 0, 0, 0], ["Sc", "2c", 0, 0.5, 0.25], ["Pt", "4e", 0, 0, 0.3882], ["Ga", "2d", 0, 0.5, 0.75]], "relaxed_in": "r²SCAN", "starting_structure": "a calculated one from the Alexandria database"}, "values": {"filled_shells": {"La 5d": {"electrons_per_atom": 2.0, "centre_eV": -2.73, "lower_mark_eV": -5.5, "upper_mark_eV": -0.3}, "La 4f": {"electrons_per_atom": 0.2, "centre_eV": -2.24, "lower_mark_eV": -4.5, "upper_mark_eV": -0.2}, "Sc 3d": {"electrons_per_atom": 1.8, "centre_eV": -2.63, "lower_mark_eV": -5.4, "upper_mark_eV": -0.2}, "Pt 5d": {"electrons_per_atom": 8.9, "centre_eV": -3.74, "lower_mark_eV": -4.8, "upper_mark_eV": -2.6}, "Ga 4s": {"electrons_per_atom": 1.3, "centre_eV": -6.81, "lower_mark_eV": -8.3, "upper_mark_eV": -1.7}, "Ga 4p": {"electrons_per_atom": 2.4, "centre_eV": -3.05, "lower_mark_eV": -5.4, "upper_mark_eV": -0.4}}, "states_at_the_fermi_level_per_eV_per_atom": 0.82, "mean_states_per_eV_per_atom_in_ranges_from_the_fermi_level": {"−1.5 to 0 eV": 0.47, "−0.3 to 0 eV": 0.69, "0 to 0.3 eV": 0.86, "0 to 1.5 eV": 0.78}, "shares_at_the_fermi_level_percent": {"Sc 3d": 25, "La 5d": 23, "Ga 4p": 19, "Pt 5d": 13, "La 4f": 3, "Ga 4s": 2, "the rest": 15}, "states_at_the_fermi_level_per_eV_per_atom_of_its_element": {"La 5d": 0.94, "La 4f": 0.13, "Sc 3d": 1.04, "Pt 5d": 0.27, "Ga 4s": 0.062, "Ga 4p": 0.8}}, "ground_state": {"method": "r²SCAN", "program": "our DFT code", "energy_above_hull_meV_per_atom": 55, "magnetic_order": "none"}, "notes_on_the_results": {"notes": ["Within 1.5 eV of the Fermi level the density of states, per eV and atom and averaged over about 0.1 eV, is highest (1.24) at +1.40 eV. Within 1.5 eV of the Fermi level it is lowest (0.17) at −1.30 eV."]}, "run_times": {"this_property": ["Our DFT code, r²SCAN single point with density of states (5 atoms, 9×9×9 k-mesh, 17×17×17 k-mesh for the density of states): 14 s on 16 vCPUs (AMD EPYC)."]}}